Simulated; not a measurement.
{"formula": "C13H11N", "space_group": "P2_1", "property": "band gap", "method": {"name": "HSE06, without phonons or spin–orbit coupling, but for the values that name the coupling", "program": "dft", "known_error": ""}, "notes": ["HSE06's band edges were sought on its k-mesh, at points where the ground state's bands lie at or near their edges, and where its own levels pointed to a narrower gap. So a place that symmetry doesn't fix is usually taken from those bands, and is only rough.", "Coordinates of k are in the reciprocal axes of the conventional cell."], "values": {"band_gap_eV": 3.87, "gap_type": "indirect", "valence_top_at": "zone-boundary point k = (0.5, 0, 0)", "conduction_bottom_at": "near k = (0, 0.42, 0)", "least_direct_gap_eV": 3.96, "least_direct_gap_at": "near k = (0.37, 0.01, −0.21)", "band_gap_with_spin_orbit_eV": 3.87}, "structure": {"cell": {"a": 7.625, "b": 5.705, "c": 10.362, "beta": 106.23}, "sites": [["C", "2a", 0.0148, 0, 0.1859], ["C", "2a", 0.0642, 0.2842, 0.7972], ["C", "2a", 0.0785, 0.6482, 0.9168], ["C", "2a", 0.1536, 0.7275, 0.4202], ["C", "2a", 0.1956, 0.6074, 0.5426], ["C", "2a", 0.2008, 0.0604, 0.2756], ["C", "2a", 0.2312, 0.2179, 0.8857], ["C", "2a", 0.2383, 0.9426, 0.4104], ["C", "2a", 0.2456, 0.5838, 1.0046], ["C", "2a", 0.3206, 0.3667, 0.9891], ["C", "2a", 0.3199, 0.7011, 0.6553], ["C", "2a", 0.3594, 0.0358, 0.525], ["C", "2a", 0.4014, 0.9169, 0.6471], ["H", "2a", 0.0174, 0.8155, 0.929], ["H", "2a", 0.048, -0.0022, 0.6754], ["H", "2a", 0.1303, 0.4405, 0.5485], ["H", "2a", 0.2172, 0.2503, 0.287], ["H", "2a", 0.2895, 0.0493, 0.8728], ["H", "2a", 0.3051, 1.0049, 0.2267], ["H", "2a", 0.3156, 0.702, 0.0843], ["H", "2a", 0.3506, 0.6047, 0.7493], ["H", "2a", 0.4239, 0.2027, 0.5175], ["H", "2a", 0.4499, 0.3113, 0.0567], ["H", "2a", 0.4994, 0.9913, 0.734], ["N", "2a", 0.0248, 0.6377, 0.3081]], "relaxed_in": "r²SCAN+rVV10", "starting_structure": "a measured one from the Crystallography Open Database"}, "ground_state": {"method": "r²SCAN+rVV10", "program": "dft", "energy_above_hull_meV_per_atom": 137, "band_gap_eV": 3.14, "magnetic_order": "none"}, "notes_on_the_results": {"notes": ["Spin–orbit coupling doesn't change the gap in r²SCAN on this structure, and so is taken not to change HSE06's.", "The remaining notes are on the crystal's structure and ground state.", "Its volume ends 8% smaller than in the measured structure from which it began. The calculation leaves out thermal and zero-point expansion."]}, "run_times": {"this_property": ["HSE06 single point with band energies (50 atoms, 12 k-points, bands at 9 k-points): 18 s on 16 vCPUs (AMD EPYC).", "r²SCAN single point, 2 runs (50 atoms): 4 s (24 k-points) and 8 s (96 k-points) on 16 vCPUs (AMD EPYC).", "r²SCAN single point with band energies, 3 runs (50 atoms, 24 k-points): from 9 s (bands at 20 k-points) to 29 s (bands at 64 k-points) on 16 vCPUs, summing to 49 s.", "r²SCAN+SOC single point with band energies (50 atoms, 24 k-points, with a search for the band edges over many further k-points): 49 s on 16 vCPUs (AMD EPYC).", "Together these used 34 vCPU-minutes.", "Of these, the runs added for a study of the band edges with spin–orbit coupling (methods run: r²SCAN, r²SCAN+SOC) used 29 vCPU-minutes.", "A calculation may also rest on runs that weren't added for it."]}}